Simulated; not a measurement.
{"formula": "LaCuTeS", "space_group": "P2_1/c", "property": "elastic stiffness", "method": {"name": "r²SCAN, from the stresses under strains of about 1% with the atoms relaxed, at 0 K", "program": "dft", "known_error": "In our tests of r²SCAN on semiconductors and insulators without moments, the bulk modulus was typically 6% from the measured one (167 crystals), and the shear modulus 4%, mostly too high (57)."}, "notes": ["The constants are the independent ones, in Voigt's notation, with x along a and y in the plane of a and b.", "The first three moduli are a polycrystal's, as Hill's means of Reuss's and Voigt's bounds, and they give the sound speeds and the Debye temperature. The hydrostatic bulk modulus is a single crystal's, in the limit of zero pressure. The minimum conductivity is Cahill's estimate of what vibrations alone would carry in the same solid fully disordered, at high temperature, and isn't the crystal's.", "An elastically stable crystal can still have unstable vibrations.", "The values leave out spin–orbit coupling.", "The remaining notes are on the crystal's structure and ground state.", "r²SCAN puts Cu's and Ag's filled d levels too high, so such a compound's gap is typically 0.6 to 1.1 eV too narrow, and can close.", "With spin–orbit coupling a gap in r²SCAN is usually too narrow, so it needn't be nearer the real one than the gap without."], "values": {"bulk_modulus_GPa": 65.0, "shear_modulus_GPa": 34.4, "young_modulus_GPa": 87.8, "poisson_ratio": 0.27, "elastically_stable": true, "elastic_constants_GPa": {"C11": 105, "C12": 43.0, "C13": 44.1, "C22": 134, "C23": 45.3, "C33": 89.7, "C44": 40.3, "C55": 29.8, "C66": 40.6, "C15": -0.8, "C25": -0.7, "C35": -5.7, "C46": -1.0}, "density_g_per_cm3": 6.33, "hydrostatic_bulk_modulus_GPa": 64.1, "bulk_modulus_bounds_GPa": [64.1, 65.9], "shear_modulus_bounds_GPa": [33.7, 35.2], "universal_anisotropy_index": 0.26, "bulk_over_shear_modulus": 1.89, "young_moduli_along_x_y_z_GPa": [79.3, 105, 63.8], "linear_compressibilities_along_x_y_z_per_TPa": [5.21, 3.46, 6.94], "longitudinal_sound_speed_km_per_s": 4.19, "transverse_sound_speed_km_per_s": 2.33, "mean_sound_speed_km_per_s": 2.6, "debye_temperature_K": 269, "minimum_lattice_thermal_conductivity_W_per_m_K": 0.6}, "structure": {"cell": {"a": 6.514, "b": 7.792, "c": 7.512, "beta": 94.69}, "sites": [["La", "4e", 0.1428, 0.0292, 0.2765], ["Cu", "4e", 0.4289, 0.6541, 0.4564], ["Te", "4e", 0.3805, 0.1088, 0.7228], ["S", "4e", 0.0948, 0.7277, 0.4999]], "relaxed_in": "r²SCAN", "starting_structure": "a measured one from the Crystallography Open Database"}, "ground_state": {"method": "r²SCAN", "program": "dft", "energy_above_hull_meV_per_atom": 0, "magnetic_order": "none"}, "run_times": {"this_property": ["r²SCAN relaxation in a fixed cell for the elastic constants, 9 runs (16 atoms, 144 k-points): from 37 s (3 steps) to 1.9 min (5 steps) on 16 vCPUs, summing to 9.7 min."]}}